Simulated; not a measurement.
{"formula": "Ba2FeUO6", "space_group": "Fm-3m", "property": "electronic permittivity and Born charges", "method": {"name": "HSE06 perturbation theory, with the ions held, on the structure from r²SCAN+U (U = 2.5 eV on Fe and 1 eV on uranium), in its magnetic order", "program": "dft", "known_error": "In our tests of HSE06 on 15 magnetic insulators, beside four in which it gave no value or didn't finish, the electronic permittivity was typically 6% from the measured one, and no crystal's mean error was much over 10%, except in two compounds of Eu, whose values were 20 and 51% too high."}, "notes": ["The indices and the reflectance, at normal incidence, hold well below the gap and above the vibrations, and the polarisability is by Clausius and Mossotti's relation.", "Tensors have x along a and y in the plane of a and b, and a Born tensor is that of the atom at its site's listed position, with a row for each direction of the field.", "The structure's stability wasn't tested in HSE06.", "The values leave out spin–orbit coupling.", "The remaining notes are on the crystal's structure and ground state.", "The ground state's moments on uranium are the spins alone, without the orbital moments that spin–orbit coupling brings. The real moments on uranium, and their order, may be quite different, or they may vanish.", "In our tests on oxides, the gap in r²SCAN with a U missed measured ones by 0.5 eV on average, and was about as often too wide as too narrow.", "With spin–orbit coupling a gap in r²SCAN+U is usually too narrow, so it needn't be nearer the real one than the gap without.", "r²SCAN+U can choose the wrong magnetic order, or give one to a crystal that really has none."], "structure": {"cell": {"a": 8.382}, "sites": [["Ba", "8c", 0.25, 0.25, 0.25], ["Fe", "4a", 0, 0, 0], ["U", "4b", 0.5, 0.5, 0.5], ["O", "24e", 0.2438, 0, 0]], "relaxed_in": "r²SCAN+U (U = 2.5 eV on Fe and 1 eV on uranium)", "starting_structure": "a measured one from the Crystallography Open Database"}, "values": {"electronic_permittivity": 4.63, "refractive_index": 2.15, "principal_refractive_indices": [2.151, 2.151, 2.151], "birefringence": 0.0, "reflectance_below_the_gap": 0.133, "electronic_polarisability_Å3_per_formula_unit": 19.2, "electronic_permittivity_tensor": [[4.63, 0, 0], [0, 4.63, 0], [0, 0, 4.63]], "born_charges_e": [{"site": "Ba", "mean": 2.75}, {"site": "Fe", "mean": 4.68}, {"site": "U", "mean": 5.91}, {"site": "O", "mean": -2.68, "tensor": [[-4.54, 0, 0], [0, -1.75, 0], [0, 0, -1.75]]}]}, "ground_state": {"method": "r²SCAN+U", "program": "dft", "energy_above_hull_meV_per_atom": 0, "magnetic_order": "ferromagnetic"}, "run_times": {"this_property": ["HSE06 single point (10 atoms, 3×3×3 k-mesh, spin-polarised): 33 s on 16 vCPUs (AMD EPYC).", "HSE06 DFPT permittivity and Born charges with their ground state (10 atoms, 3×3×3 k-mesh, spin-polarised): 91 s on 16 vCPUs (AMD EPYC).", "Together these used 33 vCPU-minutes."]}}